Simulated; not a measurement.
{"formula": "Fe2Co3Ni2", "space_group": "C2/m", "property": "relaxed structure and formation energy", "method": {"name": "r²SCAN", "program": "dft", "known_error": "On magnetic metals in our tests, it missed measured formation enthalpies by 0.08 eV per atom and volumes by 2% on average."}, "notes": ["A learned potential took the relaxation's first steps, and DFT finished it. No distortion of lower symmetry was looked for, except any that an order of spins or orbitals brings, so the crystal may be unstable against one.", "The hull is built from a list of measured and predicted phases of these elements, in the same method. Most of those were relaxed by a learned potential and then loosely by DFT, which in a few left the potential's cell as it was.", "In our tests the cohesive energies of 22 transition metals missed by 0.4 eV per atom on average, and a compound carries its elements' errors in proportion.", "The states at the Fermi level are averaged over about 0.1 eV.", "A label such as Co1 counts that element's sites, in the structure's order.", "The formation energy is relative to ferromagnetic bcc Fe, ferromagnetic fcc Co (lower in r²SCAN than its usual form) and ferromagnetic fcc Ni.", "Our list of phases has no other structure of this formula, so none was compared.", "r²SCAN puts the magnetic metals Cr, Fe and Co too low in energy beside many of their compounds, so one that has been made can seem unstable, most of all where that element is among its competing phases. In our tests, the formation energies of CoSb, Co₂P, Zr₂Co, HfCo₂, FeGe, FeSi and Cr₃Si lay about 0.1 to 0.2 eV per atom above measured ones, but those of Pt's alloys with Cr or Fe (CrPt₃, FePt, FePt₃ and Fe₃Pt) lay about as far below.", "r²SCAN can give a metal moments that are too large, or that the real one lacks, and can choose the wrong order."], "values": {"formation_energy_eV_per_atom": -0.036, "energy_above_hull_meV_per_atom": 101, "cohesive_energy_eV_per_atom": 4.72, "band_gap_eV": 0.0, "states_at_fermi_level_per_eV_per_atom": 0.71, "unenhanced_sommerfeld_coefficient_mJ_per_K2_per_mol_of_atoms": 1.67, "density_g_per_cm3": 8.73, "volume_Å3_per_atom": 11.02, "magnetic_order": "ferromagnetic", "kind_of_order_is_decided_in_this_method": true, "net_moment_μB_per_formula_unit": 12.47, "dimensions_of_bonding": 3, "is_polar": false, "nearest_neighbours_Å": {"Co–Co": 2.38, "Ni–Ni": 2.4, "Fe–Co": 2.48}, "neighbours": {"Fe": "6 Co (3 at 2.48, 2 at 2.49 and 1 at 2.54 Å), 4 Ni (1 at 2.48 and 3 at 2.51 Å) and 2 Fe at 2.61 Å [cuboctahedron]", "Co1": "2 Co at 2.43 Å, 6 Fe (4 at 2.48 and 2 at 2.54 Å) and 4 Ni at 2.57 Å [cuboctahedron]", "Co2": "4 Co (1 at 2.38, 1 at 2.43 and 2 at 2.58 Å), 5 Ni (1 at 2.46, 2 at 2.47 and 2 at 2.48 Å) and 3 Fe (1 at 2.48 and 2 at 2.49 Å) [cuboctahedron]", "Ni": "1 Ni at 2.40 Å, 7 Co at 2.46 to 2.57 Å and 4 Fe (1 at 2.48 and 3 at 2.51 Å) [cuboctahedron]"}, "lowest_mixture_of_other_formulas": [{"formula": "FeCo", "space_group": "Pm-3m", "share_of_atoms": 0.429, "formation_energy_eV_per_atom": -0.219, "structure_is_from": "the Materials Project"}, {"formula": "Co3Ni", "space_group": "P6_3/mmc", "share_of_atoms": 0.286, "formation_energy_eV_per_atom": -0.021, "structure_is_from": "the Materials Project"}, {"formula": "FeNi3", "space_group": "Pm-3m", "share_of_atoms": 0.286, "formation_energy_eV_per_atom": -0.13, "structure_is_from": "the Materials Project"}], "energy_above_that_mixture_meV_per_atom": 101}, "structure": {"cell": {"a": 7.797, "b": 3.615, "c": 5.546, "beta": 99.13}, "sites": [["Fe", "4i", 0.2922, 0, 0.8506], ["Co", "2a", 0, 0, 0], ["Co", "4i", 0.1354, 0, 0.426], ["Ni", "4i", 0.4228, 0, 0.2946]], "relaxed_in": "r²SCAN", "before_relaxation": {"source": "a calculated one from the Alexandria database", "space_group": "C2/m", "cell": {"a": 7.888, "b": 3.561, "c": 5.623, "beta": 98.82}, "sites": [["Fe", "4i", 0.2899, 0, 0.8537], ["Co", "2a", 0, 0, 0], ["Co", "4i", 0.1394, 0, 0.4275], ["Ni", "4i", 0.4268, 0, 0.2895]]}}, "run_times": {"relaxation_and_ground_state": ["The learned potential PET-OMat, first guess at the structure, which DFT may not use (7 atoms): 9 s on 4 vCPUs (Intel Xeon).", "r²SCAN single point, 2 runs (7 atoms): 17 s (120 k-points, spin-polarised) and 22 s (576 k-points, light settings) on 4 vCPUs (AMD EPYC).", "r²SCAN single point, 28 runs (spin-polarised): from 14 s to 5.8 min (both of those: 7 atoms, 576 k-points, light settings) on 16 vCPUs, summing to 38 min.", "r²SCAN single point, 3 runs (14 atoms, 288 k-points, spin-polarised, light settings): 53 s to 5.3 min each on 32 vCPUs, summing to 7.6 min.", "r²SCAN relaxation, 3 runs (spin-polarised): from 2.6 min (14 atoms, 240 k-points, 8 steps) to 4.2 min (7 atoms, 576 k-points, 9 steps) on 16 vCPUs (AMD EPYC), summing to 9.5 min.", "r²SCAN single point with band energies, 2 runs (7 atoms, 1,280 k-points, bands at 399 k-points, spin-polarised): 57 to 77 s each on 16 vCPUs (Intel Xeon).", "Together these used 17 vCPU-hours."]}}